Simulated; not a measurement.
{"formula": "Mg4AgSn", "space_group": "C2/c", "property": "electric field gradients and quadrupole couplings", "method": {"name": "r²SCAN", "program": "dft", "known_error": "In our tests on 74 crystals, 83 quadrupole couplings of various elements lay typically 10% from the measured ones, and within 25% four times in five, though small ones can be far off."}, "notes": ["The gradients are for atoms at rest. Vzz is the tensor's principal value of largest size. A coupling is the size of eQVzz/h, for the isotope's tabulated quadrupole moment Q (Stone, IAEA, INDC(NDS)-0833, 2021). A site's number counts its element's sites in the structure's order.", "Spin–orbit coupling is left out, which can move the gradients at and beside Sn. In our tests it moved some heavy elements' by next to nothing, and Bi's in Bi₂Se₃ by over half."], "caution": "Some of these results are doubtful; see the notes after them.", "structure": {"cell": {"a": 8.093, "b": 12.541, "c": 5.56, "beta": 109.87}, "sites": [["Mg", "8f", 0.1066, 0.1813, 0.0576], ["Mg", "8f", 0.2045, 0.4115, 0.3577], ["Ag", "4e", 0, 0.0016, 0.25], ["Sn", "4e", 0, 0.6234, 0.25]], "relaxed_in": "r²SCAN", "starting_structure": "a calculated one from the Alexandria database"}, "values": {"sites": {"Mg1": {"Vzz_1e21_V_per_m2": -1.07, "asymmetry": 0.79, "Vzz_axis": "towards a neighbouring Ag", "isotope": "25Mg", "quadrupole_coupling_size_MHz": 5.14, "highest_NQR_line_MHz": 1.41}, "Mg2": {"Vzz_1e21_V_per_m2": -1.05, "asymmetry": 0.45, "Vzz_axis": "at 29° to its shortest bond (to Ag)", "isotope": "25Mg", "quadrupole_coupling_size_MHz": 5.07, "highest_NQR_line_MHz": 1.47}, "Ag": {"Vzz_1e21_V_per_m2": -7.3, "asymmetry": 0.99}, "Sn": {"Vzz_1e21_V_per_m2": -9.25, "asymmetry": 0.26}}}, "ground_state": {"method": "r²SCAN", "program": "dft", "energy_above_hull_meV_per_atom": 93, "magnetic_order": "none"}, "notes_on_the_results": {"notes": ["At Ag and Sn, a coarser mesh of k-points may change the gradient by up to a quarter, or by 0.04 × 10²¹ V/m² where it is small.", "Where the asymmetry is near 1, Vzz's sign and axis say little."]}, "run_times": {"this_property": ["r²SCAN single point with electric field gradients, 2 runs (12 atoms): 14 s (360 k-points) and 26 s (768 k-points) on 16 vCPUs (AMD EPYC)."]}}